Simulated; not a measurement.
{"series": "added O, on bare 4H-SiC(11-20)", "what_changes": "the coverage", "about": "These values are gathered from the members' own records, and the series may have further members that aren't given here. A pair of members is compared in the methods that have both. The methods disagree on it if two put it in opposite orders, each by more than any stated margin, and it's otherwise too close to tell if one is within that margin. Signs are counted likewise. A percentage is null where the mean size is within the margin. Agreement between methods doesn't show that they're right.", "quantities": [{"quantity": "the mean energy of 1/2 O₂(g) → O(surface), in eV", "methods_and_checks": ["r²SCAN+rVV10, on the lowest structures that a search on learned potentials and DFT's relaxations found. A mean or a change counts from the starting surface. RPBE, rev-vdW-DF2 and HSE06 are single points on the r²SCAN+rVV10 structures and lattice, and of those only rev-vdW-DF2 has dispersion. The cell keeps the untreated lattice, so a modified layer can be strained. Energies have no zero-point, thermal or spin–orbit terms, and none is a barrier. Against measurements, r²SCAN+rVV10 overbound atoms on metals by a mean 12% of their bonds (28% for halogens), where RPBE erred by 5%, and its shifts of levels were off by 38%. Both missed our marks. No binding energy was checked on a semiconductor."], "members": [{"member": "0.9 per nm², or 1/2 for each (1×1) cell of the unreconstructed face", "note": "Back bonds broken in the cell: 1. Added atoms that lie beneath a neighbour: 0. Atoms other than H, N, O, S and halogens that lie over 1.2 Å from the starting places that they best match: 1 C (up to 2.1 Å). New bonds among the surface's own atoms: 1 C–C. Its own record lists a doubt.", "r²SCAN+rVV10": -2.87, "RPBE": -2.53, "rev-vdW-DF2": -2.98, "HSE06": -2.6}, {"member": "3.7 per nm², or 2 for each (1×1) cell of the unreconstructed face", "note": "Back bonds broken in the cell: 10. Added atoms that lie beneath a neighbour: 0. Atoms other than H, N, O, S and halogens that lie over 1.2 Å from the starting places that they best match: 4 C (up to 2.7 Å) and 2 Si (up to 1.7 Å). New bonds among the surface's own atoms: 4 C–Si and 2 C–C.", "r²SCAN+rVV10": -4.09, "RPBE": -3.74, "rev-vdW-DF2": -4.03, "HSE06": -3.91}, {"member": "7.5 per nm², or 4 for each (1×1) cell of the unreconstructed face", "note": "Back bonds broken in the cell: 14. Added atoms that lie beneath a neighbour: 1. Atoms other than H, N, O, S and halogens that lie over 1.2 Å from the starting places that they best match: 3 C (up to 3.3 Å) and 3 Si (up to 5.5 Å; 2 lifted by over 1.5 Å, and at most 1.8). New bonds among the surface's own atoms: 2 C–Si, 6 C–C and 1 Si–Si.", "r²SCAN+rVV10": -4.42, "RPBE": -3.86, "rev-vdW-DF2": -4.28, "HSE06": -4.27}, {"member": "14.9 per nm², or 8 for each (1×1) cell of the unreconstructed face", "note": "Back bonds broken in the cell: 24. Added atoms that lie beneath a neighbour: 2. Atoms other than H, N, O, S and halogens that lie over 1.2 Å from the starting places that they best match: 6 C (up to 3.1 Å) and 6 Si (up to 2.4 Å; 4 lifted by over 1.5 Å, and at most 1.7). With so many moved, another matching of the atoms could give far fewer broken and new bonds. New bonds among the surface's own atoms: 2 C–Si and 10 C–C.", "r²SCAN+rVV10": -3.98, "RPBE": -3.39, "rev-vdW-DF2": -3.85, "HSE06": -3.8}, {"member": "22.4 per nm², or 12 for each (1×1) cell of the unreconstructed face", "note": "Back bonds broken in the cell: 26. Added atoms that lie beneath a neighbour: 5. Atoms other than H, N, O, S and halogens that lie over 1.2 Å from the starting places that they best match: 6 C (up to 3.3 Å) and 5 Si (up to 5.5 Å; 4 lifted by over 1.5 Å, and at most 2.7). With so many moved, another matching of the atoms could give far fewer broken and new bonds. New bonds among the surface's own atoms: 8 C–C.", "r²SCAN+rVV10": -3.64, "RPBE": -3.05, "rev-vdW-DF2": -3.51, "HSE06": -3.47}, {"member": "29.8 per nm², or 16 for each (1×1) cell of the unreconstructed face", "note": "Back bonds broken in the cell: 38. Added atoms that lie beneath a neighbour: 10. Atoms other than H, N, O, S and halogens that lie over 1.2 Å from the starting places that they best match: 9 C (up to 4.9 Å; 6 lifted by over 1.5 Å, and at most 4.8) and 8 Si (up to 5.2 Å; 6 lifted by over 1.5 Å, and at most 4.5). With so many moved, another matching of the atoms could give far fewer broken and new bonds. New bonds among the surface's own atoms: 10 C–C. Its own record lists a doubt.", "r²SCAN+rVV10": -3.5, "RPBE": -3.05, "rev-vdW-DF2": -3.38, "HSE06": -3.37}], "agreement": {"margin": 0.03, "all methods": {"on_each_member's_sign": {"agree": 6, "disagree": 0}, "on_each_pair's_order": {"agree": 14, "disagree": 0, "too_close_to_tell": 1}}, "RPBE against r²SCAN+rVV10": {"on_each_member's_sign": {"agree": 6, "disagree": 0}, "on_each_pair's_order": {"agree": 14, "disagree": 0, "too_close_to_tell": 1}, "mean_difference": 0.48, "mean_absolute_difference_as_percent_of_the_mean_size": 12.8, "mean_absolute_difference_in_changes_between_members_as_percent_of_their_mean_size": 21.1}, "rev-vdW-DF2 against r²SCAN+rVV10": {"on_each_member's_sign": {"agree": 6, "disagree": 0}, "on_each_pair's_order": {"agree": 15, "disagree": 0}, "mean_difference": 0.0783, "mean_absolute_difference_as_percent_of_the_mean_size": 3.1, "mean_absolute_difference_in_changes_between_members_as_percent_of_their_mean_size": 14.9}, "HSE06 against r²SCAN+rVV10": {"on_each_member's_sign": {"agree": 6, "disagree": 0}, "on_each_pair's_order": {"agree": 15, "disagree": 0}, "mean_difference": 0.18, "mean_absolute_difference_as_percent_of_the_mean_size": 4.8, "mean_absolute_difference_in_changes_between_members_as_percent_of_their_mean_size": 8.1}}}, {"quantity": "the rise of the vacuum level over the slab's inside, in eV", "methods_and_checks": ["r²SCAN+rVV10, on the lowest structures that a search on learned potentials and DFT's relaxations found. A mean or a change counts from the starting surface. RPBE, rev-vdW-DF2 and HSE06 are single points on the r²SCAN+rVV10 structures and lattice, and of those only rev-vdW-DF2 has dispersion. The cell keeps the untreated lattice, so a modified layer can be strained. Energies have no zero-point, thermal or spin–orbit terms, and none is a barrier. Against measurements, r²SCAN+rVV10 overbound atoms on metals by a mean 12% of their bonds (28% for halogens), where RPBE erred by 5%, and its shifts of levels were off by 38%. Both missed our marks. No binding energy was checked on a semiconductor. A rebuilt layer's shift of levels depends on the structure that its search ended in, which all the methods share. In 76 such layers a second search moved it by a mean 22% (0.24 eV) in r²SCAN+rVV10, and by up to 2 eV, with a change of sign. It moved 78 plain overlayers' shifts by a mean 4%, and seven of those by 0.05 to 0.5 eV."], "members": [{"member": "0.9 per nm², or 1/2 for each (1×1) cell of the unreconstructed face", "note": "Its own record lists a doubt.", "r²SCAN+rVV10": -0.06, "RPBE": -0.05, "rev-vdW-DF2": -0.08, "HSE06": -0.07}, {"member": "3.7 per nm², or 2 for each (1×1) cell of the unreconstructed face", "r²SCAN+rVV10": 0.09, "RPBE": 0.11, "rev-vdW-DF2": 0.08, "HSE06": 0.13}, {"member": "7.5 per nm², or 4 for each (1×1) cell of the unreconstructed face", "r²SCAN+rVV10": 0.49, "RPBE": 0.47, "rev-vdW-DF2": 0.47, "HSE06": 0.59}, {"member": "14.9 per nm², or 8 for each (1×1) cell of the unreconstructed face", "r²SCAN+rVV10": 0.82, "RPBE": 0.76, "rev-vdW-DF2": 0.78, "HSE06": 0.98}, {"member": "22.4 per nm², or 12 for each (1×1) cell of the unreconstructed face", "r²SCAN+rVV10": 1.47, "RPBE": 1.38, "rev-vdW-DF2": 1.4, "HSE06": 1.65}, {"member": "29.8 per nm², or 16 for each (1×1) cell of the unreconstructed face", "note": "Its own record lists a doubt.", "r²SCAN+rVV10": 1.44, "RPBE": 1.33, "rev-vdW-DF2": 1.32, "HSE06": 2.12}], "agreement": {"margin": 0.03, "all methods": {"on_each_member's_sign": {"agree": 6, "disagree": 0}, "on_each_pair's_order": {"agree": 14, "disagree": 1}}, "RPBE against r²SCAN+rVV10": {"on_each_member's_sign": {"agree": 6, "disagree": 0}, "on_each_pair's_order": {"agree": 14, "disagree": 0, "too_close_to_tell": 1}, "mean_difference": -0.0417, "mean_absolute_difference_as_percent_of_the_mean_size": 7.1, "mean_absolute_difference_in_changes_between_members_as_percent_of_their_mean_size": 8.2}, "rev-vdW-DF2 against r²SCAN+rVV10": {"on_each_member's_sign": {"agree": 6, "disagree": 0}, "on_each_pair's_order": {"agree": 14, "disagree": 0, "too_close_to_tell": 1}, "mean_difference": -0.0467, "mean_absolute_difference_as_percent_of_the_mean_size": 6.4, "mean_absolute_difference_in_changes_between_members_as_percent_of_their_mean_size": 6.0}, "HSE06 against r²SCAN+rVV10": {"on_each_member's_sign": {"agree": 6, "disagree": 0}, "on_each_pair's_order": {"agree": 14, "disagree": 0, "too_close_to_tell": 1}, "mean_difference": 0.192, "mean_absolute_difference_as_percent_of_the_mean_size": 26.8, "mean_absolute_difference_in_changes_between_members_as_percent_of_their_mean_size": 32.7}}}, {"quantity": "the energy to take off Si(g), in eV", "methods_and_checks": ["r²SCAN+rVV10. Each value is one local removal from the lowest structure that a search found, with ligands from within 5 Å. What stays behind was only relaxed, so a value is an upper bound, and can jump by several eV between members with the atom that was within reach and how well its hole heals. All the methods share those structures, so their agreement doesn't make such a jump a trend in etching. None has been checked against a measurement. RPBE, rev-vdW-DF2 and HSE06 are single points on the r²SCAN+rVV10 structures and lattice, and of those only rev-vdW-DF2 has dispersion. The cell keeps the untreated lattice, so a modified layer can be strained. Energies have no zero-point, thermal or spin–orbit terms, and none is a barrier."], "members": [{"member": "0.9 per nm², or 1/2 for each (1×1) cell of the unreconstructed face", "note": "Bonds cut: 3 C–Si and 1 Si–O. Its own record lists a doubt.", "r²SCAN+rVV10": 7.66, "RPBE": 6.61, "rev-vdW-DF2": 7.33, "HSE06": 7.34}, {"member": "3.7 per nm², or 2 for each (1×1) cell of the unreconstructed face", "note": "Bonds cut: 1 Si–Si, 2 C–Si and 1 Si–O.", "r²SCAN+rVV10": 8.09, "RPBE": 7.72, "rev-vdW-DF2": 8.0, "HSE06": 8.25}, {"member": "7.5 per nm², or 4 for each (1×1) cell of the unreconstructed face", "note": "Bonds cut: 2 C–Si and 2 Si–O.", "r²SCAN+rVV10": 9.3, "RPBE": 8.4, "rev-vdW-DF2": 8.98, "HSE06": 9.23}, {"member": "14.9 per nm², or 8 for each (1×1) cell of the unreconstructed face", "note": "Bonds cut: 2 C–Si and 2 Si–O.", "r²SCAN+rVV10": 7.49, "RPBE": 6.18, "rev-vdW-DF2": 7.05, "HSE06": 7.08}, {"member": "22.4 per nm², or 12 for each (1×1) cell of the unreconstructed face", "note": "Bonds cut: 3 C–Si and 1 Si–O.", "r²SCAN+rVV10": 10.7, "RPBE": 9.51, "rev-vdW-DF2": 10.33, "HSE06": 10.54}, {"member": "29.8 per nm², or 16 for each (1×1) cell of the unreconstructed face", "note": "Bonds cut: 1 C–Si and 3 Si–O. Its own record lists a doubt.", "r²SCAN+rVV10": 12.15, "RPBE": 11.08, "rev-vdW-DF2": 11.54, "HSE06": 12.2}], "agreement": {"margin": 0.03, "all methods": {"on_each_member's_sign": {"agree": 6, "disagree": 0}, "on_each_pair's_order": {"agree": 15, "disagree": 0}}, "RPBE against r²SCAN+rVV10": {"on_each_member's_sign": {"agree": 6, "disagree": 0}, "on_each_pair's_order": {"agree": 15, "disagree": 0}, "mean_difference": -0.982, "mean_absolute_difference_as_percent_of_the_mean_size": 10.6, "mean_absolute_difference_in_changes_between_members_as_percent_of_their_mean_size": 16.6}, "rev-vdW-DF2 against r²SCAN+rVV10": {"on_each_member's_sign": {"agree": 6, "disagree": 0}, "on_each_pair's_order": {"agree": 15, "disagree": 0}, "mean_difference": -0.36, "mean_absolute_difference_as_percent_of_the_mean_size": 3.9, "mean_absolute_difference_in_changes_between_members_as_percent_of_their_mean_size": 8.9}, "HSE06 against r²SCAN+rVV10": {"on_each_member's_sign": {"agree": 6, "disagree": 0}, "on_each_pair's_order": {"agree": 15, "disagree": 0}, "mean_difference": -0.125, "mean_absolute_difference_as_percent_of_the_mean_size": 2.1, "mean_absolute_difference_in_changes_between_members_as_percent_of_their_mean_size": 12.0}}}, {"quantity": "the energy to take off SiO(g), in eV", "methods_and_checks": ["r²SCAN+rVV10. Each value is one local removal from the lowest structure that a search found, with ligands from within 5 Å. What stays behind was only relaxed, so a value is an upper bound, and can jump by several eV between members with the atom that was within reach and how well its hole heals. All the methods share those structures, so their agreement doesn't make such a jump a trend in etching. None has been checked against a measurement. RPBE, rev-vdW-DF2 and HSE06 are single points on the r²SCAN+rVV10 structures and lattice, and of those only rev-vdW-DF2 has dispersion. The cell keeps the untreated lattice, so a modified layer can be strained. Energies have no zero-point, thermal or spin–orbit terms, and none is a barrier."], "members": [{"member": "0.9 per nm², or 1/2 for each (1×1) cell of the unreconstructed face", "note": "Bonds cut: 3 C–Si and 2 Si–O. It had none of its 1 ligand, and took 1 from other atoms. With the rest in its lowest known form it would be 4.59 eV in r²SCAN+rVV10. Its own record lists a doubt.", "r²SCAN+rVV10": 5.25, "RPBE": 3.87, "rev-vdW-DF2": 4.85, "HSE06": 5.02}, {"member": "3.7 per nm², or 2 for each (1×1) cell of the unreconstructed face", "note": "Bonds cut: 3 C–Si and 1 Si–O. It had 1 of its 1 ligand already.", "r²SCAN+rVV10": 6.57, "RPBE": 5.57, "rev-vdW-DF2": 6.04, "HSE06": 6.35}, {"member": "7.5 per nm², or 4 for each (1×1) cell of the unreconstructed face", "note": "Bonds cut: 2 C–Si and 2 Si–O. It had 1 of its 1 ligand already.", "r²SCAN+rVV10": 5.62, "RPBE": 4.3, "rev-vdW-DF2": 5.17, "HSE06": 5.48}, {"member": "14.9 per nm², or 8 for each (1×1) cell of the unreconstructed face", "note": "Bonds cut: 2 C–Si and 2 Si–O. It had 1 of its 1 ligand already.", "r²SCAN+rVV10": 7.01, "RPBE": 5.51, "rev-vdW-DF2": 6.48, "HSE06": 6.71}, {"member": "22.4 per nm², or 12 for each (1×1) cell of the unreconstructed face", "note": "Bonds cut: 1 C–Si and 3 Si–O. It had 1 of its 1 ligand already.", "r²SCAN+rVV10": 7.21, "RPBE": 5.39, "rev-vdW-DF2": 6.55, "HSE06": 6.63}, {"member": "29.8 per nm², or 16 for each (1×1) cell of the unreconstructed face", "note": "Bonds cut: 3 Si–O and 1 C–O. It had 1 of its 1 ligand already. Its own record lists a doubt.", "r²SCAN+rVV10": 6.17, "RPBE": 4.67, "rev-vdW-DF2": 5.43, "HSE06": 5.93}], "agreement": {"margin": 0.03, "all methods": {"on_each_member's_sign": {"agree": 6, "disagree": 0}, "on_each_pair's_order": {"agree": 12, "disagree": 3}}, "RPBE against r²SCAN+rVV10": {"on_each_member's_sign": {"agree": 6, "disagree": 0}, "on_each_pair's_order": {"agree": 12, "disagree": 3}, "mean_difference": -1.42, "mean_absolute_difference_as_percent_of_the_mean_size": 22.5, "mean_absolute_difference_in_changes_between_members_as_percent_of_their_mean_size": 33.1}, "rev-vdW-DF2 against r²SCAN+rVV10": {"on_each_member's_sign": {"agree": 6, "disagree": 0}, "on_each_pair's_order": {"agree": 15, "disagree": 0}, "mean_difference": -0.552, "mean_absolute_difference_as_percent_of_the_mean_size": 8.7, "mean_absolute_difference_in_changes_between_members_as_percent_of_their_mean_size": 16.2}, "HSE06 against r²SCAN+rVV10": {"on_each_member's_sign": {"agree": 6, "disagree": 0}, "on_each_pair's_order": {"agree": 14, "disagree": 1}, "mean_difference": -0.285, "mean_absolute_difference_as_percent_of_the_mean_size": 4.5, "mean_absolute_difference_in_changes_between_members_as_percent_of_their_mean_size": 17.0}}}, {"quantity": "the energy to take off CO₂(g), in eV", "methods_and_checks": ["r²SCAN+rVV10. Each value is one local removal from the lowest structure that a search found, with ligands from within 5 Å. What stays behind was only relaxed, so a value is an upper bound, and can jump by several eV between members with the atom that was within reach and how well its hole heals. All the methods share those structures, so their agreement doesn't make such a jump a trend in etching. None has been checked against a measurement. RPBE, rev-vdW-DF2 and HSE06 are single points on the r²SCAN+rVV10 structures and lattice, and of those only rev-vdW-DF2 has dispersion. The cell keeps the untreated lattice, so a modified layer can be strained. Energies have no zero-point, thermal or spin–orbit terms, and none is a barrier."], "members": [{"member": "3.7 per nm², or 2 for each (1×1) cell of the unreconstructed face", "note": "Bonds cut: 1 C–Si, 1 C–C and 4 Si–O. It had none of its 2 ligands, and took 2 from other atoms.", "r²SCAN+rVV10": 8.4, "RPBE": 6.65, "rev-vdW-DF2": 7.69, "HSE06": 7.82}, {"member": "7.5 per nm², or 4 for each (1×1) cell of the unreconstructed face", "note": "Bonds cut: 2 C–Si, 1 C–C and 5 Si–O. It had none of its 2 ligands, and took 2 from other atoms.", "r²SCAN+rVV10": 5.55, "RPBE": 3.43, "rev-vdW-DF2": 4.76, "HSE06": 4.94}, {"member": "14.9 per nm², or 8 for each (1×1) cell of the unreconstructed face", "note": "Bonds cut: 2 C–C, 1 C–Si and 4 Si–O. It had none of its 2 ligands, and took 2 from other atoms.", "r²SCAN+rVV10": 4.3, "RPBE": 2.83, "rev-vdW-DF2": 3.88, "HSE06": 3.75}, {"member": "22.4 per nm², or 12 for each (1×1) cell of the unreconstructed face", "note": "Bonds cut: 1 C–C and 1 Si–O. It had 2 of its 2 ligands already.", "r²SCAN+rVV10": 1.65, "RPBE": 0.11, "rev-vdW-DF2": 1.41, "HSE06": 1.1}, {"member": "29.8 per nm², or 16 for each (1×1) cell of the unreconstructed face", "note": "Bonds cut: 1 C–O and 1 Si–O. It had 2 of its 2 ligands already. Its own record lists a doubt.", "r²SCAN+rVV10": 0.03, "RPBE": -0.89, "rev-vdW-DF2": -0.16, "HSE06": -0.24}], "agreement": {"margin": 0.03, "all methods": {"on_each_member's_sign": {"agree": 4, "disagree": 0, "too_close_to_tell": 1}, "on_each_pair's_order": {"agree": 10, "disagree": 0}}, "RPBE against r²SCAN+rVV10": {"on_each_member's_sign": {"agree": 4, "disagree": 0, "too_close_to_tell": 1}, "on_each_pair's_order": {"agree": 10, "disagree": 0}, "mean_difference": -1.56, "mean_absolute_difference_as_percent_of_the_mean_size": 39.1, "mean_absolute_difference_in_changes_between_members_as_percent_of_their_mean_size": 13.0}, "rev-vdW-DF2 against r²SCAN+rVV10": {"on_each_member's_sign": {"agree": 4, "disagree": 0, "too_close_to_tell": 1}, "on_each_pair's_order": {"agree": 10, "disagree": 0}, "mean_difference": -0.47, "mean_absolute_difference_as_percent_of_the_mean_size": 11.8, "mean_absolute_difference_in_changes_between_members_as_percent_of_their_mean_size": 8.1}, "HSE06 against r²SCAN+rVV10": {"on_each_member's_sign": {"agree": 4, "disagree": 0, "too_close_to_tell": 1}, "on_each_pair's_order": {"agree": 10, "disagree": 0}, "mean_difference": -0.512, "mean_absolute_difference_as_percent_of_the_mean_size": 12.8, "mean_absolute_difference_in_changes_between_members_as_percent_of_their_mean_size": 3.4}}}]}